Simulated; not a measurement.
{"material": "amorphous Si₀.₈Sc₀.₂O₁.₉ on 4H-SiC", "family": "amorphous insulators on GaN and silicon carbide", "design": {"channel": "4H-SiC", "host": "Si", "guest": "Sc", "share": 0.2, "nitrogen": 0}, "what": "one periodic stack of amorphous Si₀.₈Sc₀.₂O₁.₉ and 4H-SiC(0001), with two interfaces", "formula": "Sc8C120H24O88Si152", "method": "Quenched from the melt with the learned potential PET-MAD, and partly relaxed in r²SCAN with the channel's inner planes held. The barriers use this stack's line-up, HSE06 edges for the channel, and dielectric-dependent PBE0 edges for the vibrating glass. The channel is two mirrored halves, whose backs are capped with hydrogen and face each other across a gap.", "check_against_measurements": {"summary": "Barriers for holes were compared with 18 photoemission values from three groups, mostly of simple oxides on GaN. A change of insulator within one group's values was 0.63 eV off, against 1.03 eV for predicting no change, but among the metal oxides alone it was hardly better than predicting no change. Barriers for electrons failed the same check (1.6 eV off, no better than no change), and oxynitrides, the interface's own dipole and the other properties are unchecked.", "properties": {"barrier for holes": {"bar": "missed, with an error in a change of 0.63 eV, where 0.5 was allowed and predicting no change gives 1.03", "least_change_taken_as_resolved": "0.65 eV"}}, "failed": {"barrier for electrons": "an error in a change of 1.63 eV, against a bar of 0.50 and 1.60 for predicting no change"}}, "known_limit": "Against 12 measured cases on GaN and SiC, ten of this method's conduction edges were within about 0.8 eV, as often high as low. MgO's was about 3 eV too low, and that of an oxide of Al and Ti 1.5 eV too high. So a change in the barrier for electrons between insulators was no better than predicting none.", "caveats": ["By our own rule, a cell is partly crystallised if its cations' strongest Bragg peak is over half a perfect crystal's. Glassy ones have 0.15 to 0.4 of it, and some lie between.", "The hybrid's gaps of these glasses can miss those of real films by about 2 eV either way. Silica's is 9.9 eV against a measured 8.9 (Afanas'ev and Stesmans, 2000), and MgO's barriers on GaN are 2.3 eV for holes and 0.1 for electrons, against a measured 1.2 and 2.8 (Supardan and colleagues, 2019)."], "against_photoemission": "This very pair wasn't compared. In the check's SiO₂ on 4H-SiC, the insulator's conduction edge over the channel's valence edge is 0.13 eV above one group's measured value, and the barrier for holes is 0.88 eV above one group's measured value. This design may miss by another amount.", "quench_ps": 13.8, "partly_crystallised": false, "strongest_bragg_peak_of_the_cations": 0.222, "barriers_ev": {"electrons": 2.904, "holes": 3.012}, "r2scan_gap_at_one_k_point_ev": 2.993, "largest_force_left_ev_angstrom": 0.056, "structure_from_learned_potential": {"lattice_angstrom": [[9.228, 5.328, 0.0], [-9.228, 5.328, 0.0], [0.0, 0.0, 47.272]], "sites_fractional": [["Si", 0.0009, 0.5033, 0.5779], ["Si", 0.1679, 0.8367, 0.5785], ["Si", 0.0016, 0.0083, 0.5809], ["Si", 0.1671, 0.3416, 0.5806], ["Si", 0.3327, 0.6684, 0.5791], ["Si", 0.3333, 0.1669, 0.579], ["Si", 0.4993, 0.5034, 0.5819], ["Si", 0.6659, 0.8344, 0.5797], ["Si", 0.4958, 0.0007, 0.5783], ["Si", 0.6714, 0.3364, 0.5809], ["Si", 0.8367, 0.6711, 0.5787], ["Si", 0.8301, 0.1697, 0.5808], ["C", 0.1672, 0.6701, 0.5654], ["C", 0.332, 0.0016, 0.5644], ["C", 0.168, 0.1735, 0.5676], ["C", 0.3341, 0.5028, 0.5663], ["C", 0.4997, 0.8347, 0.5666], ["C", 0.5028, 0.3363, 0.5682], ["C", 0.6673, 0.6685, 0.5669], ["C", 0.8329, 0.0037, 0.5675], ["C", 0.6652, 0.168, 0.5666], ["C", 0.8338, 0.5025, 0.5662], ["C", 0.002, 0.8405, 0.5667], ["C", 0.9977, 0.3334, 0.5663], ["Si", 0.1669, 0.6673, 0.526], ["Si", 0.3331, 0.0002, 0.5256], ["Si", 0.1668, 0.1681, 0.5269], ["Si", 0.3334, 0.5001, 0.5266], ["Si", 0.4998, 0.8332, 0.5264], ["Si", 0.5008, 0.334, 0.5273], ["Si", 0.6663, 0.6667, 0.5268], ["Si", 0.8334, 0.0008, 0.5269], ["Si", 0.6664, 0.1671, 0.5266], ["Si", 0.833, 0.5, 0.5263], ["Si", 0.0005, 0.8351, 0.5265], ["Si", 0.9995, 0.3328, 0.5265], ["C", 0.1667, 0.5, 0.5133], ["C", 0.3333, 0.8333, 0.5133], ["C", 0.1667, 1.0, 0.5133], ["C", 0.3333, 0.3333, 0.5133], ["C", 0.5, 0.6667, 0.5133], ["C", 0.5, 0.1667, 0.5133], ["C", 0.6667, 0.5, 0.5133], ["C", 0.8333, 0.8333, 0.5133], ["C", 0.6667, 1.0, 0.5133], ["C", 0.8333, 0.3333, 0.5133], ["C", 0.0, 0.6667, 0.5133], ["C", 0.0, 0.1667, 0.5133], ["Si", 0.1667, 0.5, 0.4732], ["Si", 0.3333, 0.8333, 0.4732], ["Si", 0.1667, 1.0, 0.4732], ["Si", 0.3333, 0.3333, 0.4732], ["Si", 0.5, 0.6667, 0.4732], ["Si", 0.5, 0.1667, 0.4732], ["Si", 0.6667, 0.5, 0.4732], ["Si", 0.8333, 0.8333, 0.4732], ["Si", 0.6667, 1.0, 0.4732], ["Si", 0.8333, 0.3333, 0.4732], ["Si", 0.0, 0.6667, 0.4732], ["Si", 0.0, 0.1667, 0.4732], ["C", 0.1667, 0.6667, 0.4598], ["C", 0.3333, 0.0, 0.4598], ["C", 0.1667, 0.1667, 0.4598], ["C", 0.3333, 0.5, 0.4598], ["C", 0.5, 0.8333, 0.4598], ["C", 0.5, 0.3333, 0.4598], ["C", 0.6667, 0.6667, 0.4598], ["C", 0.8333, 0.0, 0.4598], ["C", 0.6667, 0.1667, 0.4598], ["C", 0.8333, 0.5, 0.4598], ["C", 0.0, 0.8333, 0.4598], ["C", 0.0, 0.3333, 0.4598], ["Si", 0.1667, 0.6667, 0.4199], ["Si", 0.3333, 0.0, 0.4199], ["Si", 0.1667, 0.1667, 0.4199], ["Si", 0.3333, 0.5, 0.4199], ["Si", 0.5, 0.8333, 0.4199], ["Si", 0.5, 0.3333, 0.4199], ["Si", 0.6667, 0.6667, 0.4199], ["Si", 0.8333, 0.0, 0.4199], ["Si", 0.6667, 0.1667, 0.4199], ["Si", 0.8333, 0.5, 0.4199], ["Si", 0.0, 0.8333, 0.4199], ["Si", 0.0, 0.3333, 0.4199], ["C", 1.0, 0.5, 0.4067], ["C", 0.1667, 0.8333, 0.4067], ["C", 0.0, 0.0, 0.4067], ["C", 0.1667, 0.3333, 0.4067], ["C", 0.3333, 0.6667, 0.4067], ["C", 0.3333, 0.1667, 0.4067], ["C", 0.5, 0.5, 0.4067], ["C", 0.6667, 0.8333, 0.4067], ["C", 0.5, 1.0, 0.4067], ["C", 0.6667, 0.3333, 0.4067], ["C", 0.8333, 0.6667, 0.4067], ["C", 0.8333, 0.1667, 0.4067], ["Si", 1.0, 0.5, 0.3667], ["Si", 0.1667, 0.8333, 0.3667], ["Si", 0.0, 0.0, 0.3667], ["Si", 0.1667, 0.3333, 0.3667], ["Si", 0.3333, 0.6667, 0.3667], ["Si", 0.3333, 0.1667, 0.3667], ["Si", 0.5, 0.5, 0.3667], ["Si", 0.6667, 0.8333, 0.3667], ["Si", 0.5, 1.0, 0.3667], ["Si", 0.6667, 0.3333, 0.3667], ["Si", 0.8333, 0.6667, 0.3667], ["Si", 0.8333, 0.1667, 0.3667], ["C", 0.1667, 0.6667, 0.3533], ["C", 0.3333, 0.0, 0.3533], ["C", 0.1667, 0.1667, 0.3533], ["C", 0.3333, 0.5, 0.3533], ["C", 0.5, 0.8333, 0.3533], ["C", 0.5, 0.3333, 0.3533], ["C", 0.6667, 0.6667, 0.3533], ["C", 0.8333, 0.0, 0.3533], ["C", 0.6667, 0.1667, 0.3533], ["C", 0.8333, 0.5, 0.3533], ["C", 0.0, 0.8333, 0.3533], ["C", 0.0, 0.3333, 0.3533], ["H", 0.1667, 0.6667, 0.3307], ["H", 0.3333, 0.0, 0.3307], ["H", 0.1667, 0.1667, 0.3307], ["H", 0.3333, 0.5, 0.3307], ["H", 0.5, 0.8333, 0.3307], ["H", 0.5, 0.3333, 0.3307], ["H", 0.6667, 0.6667, 0.3307], ["H", 0.8333, 0.0, 0.3307], ["H", 0.6667, 0.1667, 0.3307], ["H", 0.8333, 0.5, 0.3307], ["H", 0.0, 0.8333, 0.3307], ["H", 0.0, 0.3333, 0.3307], ["Si", 0.0033, 0.5043, 0.0008], ["Si", 0.1768, 0.8385, 0.999], ["Si", 0.9995, 0.9964, 0.9974], ["Si", 0.1713, 0.3336, 0.0012], ["Si", 0.3311, 0.6608, 0.9991], ["Si", 0.3306, 0.168, 0.0032], ["Si", 0.4987, 0.5083, 0.0019], ["Si", 0.663, 0.846, 0.9971], ["Si", 0.4969, 0.0064, 0.001], ["Si", 0.6574, 0.3353, 0.0013], ["Si", 0.8327, 0.6626, 0.9986], ["Si", 0.8373, 0.1767, 0.9992], ["C", 0.1696, 0.6697, 0.013], ["C", 0.3321, 0.0026, 0.0151], ["C", 0.1614, 0.163, 0.0138], ["C", 0.3324, 0.5014, 0.0153], ["C", 0.4951, 0.8345, 0.0123], ["C", 0.4961, 0.3385, 0.0152], ["C", 0.6706, 0.6761, 0.0111], ["C", 0.8343, 0.005, 0.0111], ["C", 0.6672, 0.1711, 0.0131], ["C", 0.8312, 0.4979, 0.0132], ["C", 0.0018, 0.8302, 0.0114], ["C", 0.0047, 0.3382, 0.0132], ["Si", 0.1676, 0.6675, 0.0531], ["Si", 0.3326, 0.9996, 0.0541], ["Si", 0.165, 0.1655, 0.0535], ["Si", 0.333, 0.5003, 0.0541], ["Si", 0.4991, 0.8331, 0.0527], ["Si", 0.4993, 0.3343, 0.0543], ["Si", 0.6682, 0.6695, 0.0525], ["Si", 0.8334, 0.0006, 0.0521], ["Si", 0.6671, 0.1674, 0.0532], ["Si", 0.833, 0.4997, 0.0533], ["Si", 0.0004, 0.8326, 0.0523], ["Si", 0.0008, 0.3341, 0.0533], ["C", 0.1667, 0.5, 0.0665], ["C", 0.3333, 0.8333, 0.0665], ["C", 0.1667, 1.0, 0.0665], ["C", 0.3333, 0.3333, 0.0665], ["C", 0.5, 0.6667, 0.0665], ["C", 0.5, 0.1667, 0.0665], ["C", 0.6667, 0.5, 0.0665], ["C", 0.8333, 0.8333, 0.0665], ["C", 0.6667, 1.0, 0.0665], ["C", 0.8333, 0.3333, 0.0665], ["C", 0.0, 0.6667, 0.0665], ["C", 0.0, 0.1667, 0.0665], ["Si", 0.1667, 0.5, 0.1065], ["Si", 0.3333, 0.8333, 0.1065], ["Si", 0.1667, 1.0, 0.1065], ["Si", 0.3333, 0.3333, 0.1065], ["Si", 0.5, 0.6667, 0.1065], ["Si", 0.5, 0.1667, 0.1065], ["Si", 0.6667, 0.5, 0.1065], ["Si", 0.8333, 0.8333, 0.1065], ["Si", 0.6667, 1.0, 0.1065], ["Si", 0.8333, 0.3333, 0.1065], ["Si", 0.0, 0.6667, 0.1065], ["Si", 0.0, 0.1667, 0.1065], ["C", 0.1667, 0.6667, 0.1199], ["C", 0.3333, 0.0, 0.1199], ["C", 0.1667, 0.1667, 0.1199], ["C", 0.3333, 0.5, 0.1199], ["C", 0.5, 0.8333, 0.1199], ["C", 0.5, 0.3333, 0.1199], ["C", 0.6667, 0.6667, 0.1199], ["C", 0.8333, 0.0, 0.1199], ["C", 0.6667, 0.1667, 0.1199], ["C", 0.8333, 0.5, 0.1199], ["C", 0.0, 0.8333, 0.1199], ["C", 0.0, 0.3333, 0.1199], ["Si", 0.1667, 0.6667, 0.1598], ["Si", 0.3333, 0.0, 0.1598], ["Si", 0.1667, 0.1667, 0.1598], ["Si", 0.3333, 0.5, 0.1598], ["Si", 0.5, 0.8333, 0.1598], ["Si", 0.5, 0.3333, 0.1598], ["Si", 0.6667, 0.6667, 0.1598], ["Si", 0.8333, 0.0, 0.1598], ["Si", 0.6667, 0.1667, 0.1598], ["Si", 0.8333, 0.5, 0.1598], ["Si", 0.0, 0.8333, 0.1598], ["Si", 0.0, 0.3333, 0.1598], ["C", 1.0, 0.5, 0.173], ["C", 0.1667, 0.8333, 0.173], ["C", 0.0, 0.0, 0.173], ["C", 0.1667, 0.3333, 0.173], ["C", 0.3333, 0.6667, 0.173], ["C", 0.3333, 0.1667, 0.173], ["C", 0.5, 0.5, 0.173], ["C", 0.6667, 0.8333, 0.173], ["C", 0.5, 1.0, 0.173], ["C", 0.6667, 0.3333, 0.173], ["C", 0.8333, 0.6667, 0.173], ["C", 0.8333, 0.1667, 0.173], ["Si", 1.0, 0.5, 0.2131], ["Si", 0.1667, 0.8333, 0.2131], ["Si", 0.0, 0.0, 0.2131], ["Si", 0.1667, 0.3333, 0.2131], ["Si", 0.3333, 0.6667, 0.2131], ["Si", 0.3333, 0.1667, 0.2131], ["Si", 0.5, 0.5, 0.2131], ["Si", 0.6667, 0.8333, 0.2131], ["Si", 0.5, 1.0, 0.2131], ["Si", 0.6667, 0.3333, 0.2131], ["Si", 0.8333, 0.6667, 0.2131], ["Si", 0.8333, 0.1667, 0.2131], ["C", 0.1667, 0.6667, 0.2264], ["C", 0.3333, 0.0, 0.2264], ["C", 0.1667, 0.1667, 0.2264], ["C", 0.3333, 0.5, 0.2264], ["C", 0.5, 0.8333, 0.2264], ["C", 0.5, 0.3333, 0.2264], ["C", 0.6667, 0.6667, 0.2264], ["C", 0.8333, 0.0, 0.2264], ["C", 0.6667, 0.1667, 0.2264], ["C", 0.8333, 0.5, 0.2264], ["C", 0.0, 0.8333, 0.2264], ["C", 0.0, 0.3333, 0.2264], ["H", 0.1667, 0.6667, 0.249], ["H", 0.3333, 0.0, 0.249], ["H", 0.1667, 0.1667, 0.249], ["H", 0.3333, 0.5, 0.249], ["H", 0.5, 0.8333, 0.249], ["H", 0.5, 0.3333, 0.249], ["H", 0.6667, 0.6667, 0.249], ["H", 0.8333, 0.0, 0.249], ["H", 0.6667, 0.1667, 0.249], ["H", 0.8333, 0.5, 0.249], ["H", 0.0, 0.8333, 0.249], ["H", 0.0, 0.3333, 0.249], ["O", 0.4765, 0.1626, 0.9256], ["Si", 0.3642, 0.9882, 0.9412], ["O", 0.7433, 0.2924, 0.743], ["Si", 0.4506, 0.3133, 0.7149], ["Si", 0.1305, 0.4519, 0.8377], ["Sc", 0.0229, 0.8811, 0.9292], ["Sc", 0.4809, 0.487, 0.658], ["O", 0.62, 0.1516, 0.658], ["O", 0.1036, 0.1385, 0.6681], ["O", 0.0192, 0.5074, 0.6124], ["Si", 0.2337, 0.7441, 0.8631], ["O", 0.3435, 0.0755, 0.8465], ["O", 0.3187, 0.6254, 0.9648], ["O", 0.2862, 0.6313, 0.7778], ["O", 0.515, 0.9968, 0.8161], ["Si", 0.855, 0.5696, 0.7801], ["Sc", 0.8496, 0.2524, 0.7123], ["Si", 0.7206, 0.7883, 0.8919], ["O", 0.7711, 0.4771, 0.859], ["O", 0.3405, 0.1682, 0.9687], ["O", 0.2516, 0.4737, 0.9204], ["O", 0.6959, 0.0821, 0.9231], ["O", 0.7282, 0.4079, 0.7902], ["Si", 0.3502, 0.737, 0.7511], ["O", 0.9954, 0.8645, 0.6554], ["O", 0.433, 0.9032, 0.762], ["O", 0.6215, 0.5801, 0.8369], ["O", 0.8517, 0.2095, 0.9655], ["O", 0.2833, 0.4153, 0.6712], ["O", 0.2773, 0.2483, 0.7132], ["Si", 0.6783, 0.8192, 0.6472], ["O", 0.1855, 0.8498, 0.6134], ["O", 0.821, 0.9678, 0.6581], ["Sc", 0.3437, 0.192, 0.8925], ["Si", 0.3272, 0.9942, 0.6258], ["O", 0.4582, 0.5253, 0.7775], ["O", 0.236, 0.9757, 0.9185], ["O", 0.2578, 0.9286, 0.7993], ["O", 0.5293, 0.4813, 0.7038], ["O", 0.1418, 0.5555, 0.6591], ["O", 0.1704, 0.2055, 0.8985], ["Si", 0.3688, 0.5705, 0.7983], ["Si", 0.5934, 0.914, 0.933], ["O", 0.7703, 0.8309, 0.8084], ["Si", 0.4783, 0.2774, 0.9485], ["O", 0.6254, 0.3468, 0.9673], ["O", 0.9637, 0.373, 0.8281], ["O", 0.3432, 0.0161, 0.6595], ["Si", 0.1315, 0.3321, 0.8998], ["Si", 0.4803, 0.0312, 0.848], ["Sc", 0.7687, 0.3315, 0.8364], ["O", 0.4899, 0.3103, 0.6573], ["O", 0.8172, 0.1768, 0.6158], ["O", 0.4678, 0.7143, 0.7332], ["O", 0.3116, 0.6539, 0.6138], ["O", 0.7144, 0.6858, 0.6542], ["O", 0.0021, 0.9788, 0.9637], ["O", 0.4893, 0.1912, 0.7037], ["O", 0.7534, 0.7909, 0.7241], ["Si", 0.895, 0.5433, 0.9448], ["Si", 0.4239, 0.9916, 0.7886], ["O", 0.2194, 0.7163, 0.7304], ["O", 0.011, 0.5239, 0.9658], ["Si", 0.9875, 0.0107, 0.6494], ["O", 0.9939, 0.7584, 0.7234], ["O", 0.1623, 0.3703, 0.6152], ["O", 0.6901, 0.8303, 0.8601], ["Si", 0.6264, 0.2956, 0.7628], ["O", 0.9043, 0.5942, 0.662], ["Si", 0.6395, 0.7375, 0.8312], ["Si", 0.6372, 0.5025, 0.8658], ["Si", 0.4851, 0.1692, 0.6695], ["Si", 0.1657, 0.5179, 0.6269], ["O", 0.2032, 0.6272, 0.8386], ["O", 0.7724, 0.6243, 0.7575], ["O", 0.4188, 0.8733, 0.9286], ["O", 0.8582, 0.6757, 0.6125], ["O", 0.9828, 0.5136, 0.7061], ["O", 0.4887, 0.3562, 0.8725], ["Si", 0.9837, 0.5083, 0.6714], ["Si", 0.9267, 0.852, 0.8009], ["O", 0.9819, 0.5704, 0.7612], ["O", 0.8283, 0.629, 0.9638], ["O", 0.4855, 0.5204, 0.9677], ["O", 0.974, 0.28, 0.914], ["O", 0.6449, 0.8773, 0.9635], ["O", 0.4907, 0.0341, 0.9676], ["Si", 0.8314, 0.2383, 0.9325], ["O", 0.8727, 0.339, 0.6629], ["O", 0.6755, 0.618, 0.8916], ["O", 0.7008, 0.3387, 0.6155], ["O", 0.5008, 0.1582, 0.7787], ["O", 0.487, 0.7068, 0.8177], ["O", 0.197, 0.3365, 0.9671], ["O", 0.604, 0.8036, 0.9116], ["O", 0.4019, 0.8785, 0.8645], ["Si", 0.1956, 0.9477, 0.8299], ["O", 0.4709, 0.9953, 0.6126], ["O", 0.2169, 0.852, 0.9642], ["O", 0.41, 0.359, 0.9302], ["O", 0.1369, 0.8165, 0.8523], ["O", 0.494, 0.5092, 0.6155], ["O", 0.0043, 0.6733, 0.9248], ["O", 0.1967, 0.666, 0.8927], ["Sc", 0.5635, 0.5835, 0.7428], ["O", 0.0465, 0.283, 0.7065], ["Si", 0.879, 0.7846, 0.7412], ["Si", 0.8727, 0.7053, 0.6458], ["Sc", 0.624, 0.8592, 0.7059], ["O", 0.0587, 0.9672, 0.8208], ["O", 0.7112, 0.0566, 0.7105], ["Si", 0.7519, 0.2517, 0.637], ["O", 0.0029, 0.0286, 0.6151], ["O", 0.1397, 0.3926, 0.8685], ["O", 0.3233, 0.1353, 0.613], ["O", 0.6247, 0.1641, 0.8592], ["O", 0.6598, 0.8344, 0.614], ["O", 0.9564, 0.8964, 0.7672], ["O", 0.5441, 0.7738, 0.6676], ["Sc", 0.2065, 0.6691, 0.9324], ["Si", 0.1757, 0.2776, 0.6901], ["O", 0.9188, 0.693, 0.8041], ["Si", 0.3357, 0.4521, 0.9481], ["Si", 0.047, 0.6416, 0.7304], ["O", 0.2423, 0.4362, 0.816], ["O", 0.8835, 0.8821, 0.903], ["O", 0.8109, 0.3832, 0.9299], ["O", 0.529, 0.3563, 0.7468]]}, "structure_after_r2scan": {"lattice_angstrom": [[9.228, 5.328, 0.0], [-9.228, 5.328, 0.0], [0.0, 0.0, 47.272]], "sites_fractional": [["Si", 0.0003, 0.5004, 0.5778], ["Si", 0.167, 0.8331, 0.5781], ["Si", 0.0004, 0.0037, 0.5808], ["Si", 0.1665, 0.3383, 0.5803], ["Si", 0.3323, 0.6656, 0.5788], ["Si", 0.3324, 0.1636, 0.5791], ["Si", 0.4984, 0.4992, 0.582], ["Si", 0.6655, 0.8307, 0.5796], ["Si", 0.4958, 0.9981, 0.578], ["Si", 0.6711, 0.3322, 0.5808], ["Si", 0.8363, 0.6671, 0.5786], ["Si", 0.8296, 0.1652, 0.5802], ["C", 0.1666, 0.6672, 0.5653], ["C", 0.3316, 0.9991, 0.5643], ["C", 0.1671, 0.1702, 0.5677], ["C", 0.3341, 0.5001, 0.5663], ["C", 0.4997, 0.8322, 0.5667], ["C", 0.5021, 0.3329, 0.5684], ["C", 0.6669, 0.6651, 0.5671], ["C", 0.8324, 0.9998, 0.5674], ["C", 0.665, 0.1649, 0.5663], ["C", 0.8331, 0.4991, 0.5662], ["C", 0.001, 0.8369, 0.5667], ["C", 0.9971, 0.3306, 0.5663], ["Si", 0.1668, 0.6669, 0.5259], ["Si", 0.3329, 0.9998, 0.5256], ["Si", 0.1667, 0.1677, 0.527], ["Si", 0.3336, 0.4997, 0.5267], ["Si", 0.4997, 0.8327, 0.5264], ["Si", 0.5007, 0.3334, 0.5274], ["Si", 0.6663, 0.666, 0.5269], ["Si", 0.8333, 0.0001, 0.5269], ["Si", 0.6663, 0.1666, 0.5265], ["Si", 0.8328, 0.4993, 0.5263], ["Si", 0.0003, 0.8346, 0.5265], ["Si", 0.9993, 0.3323, 0.5265], ["C", 0.1667, 0.5, 0.5133], ["C", 0.3333, 0.8333, 0.5133], ["C", 0.1667, 1.0, 0.5133], ["C", 0.3333, 0.3333, 0.5133], ["C", 0.5, 0.6667, 0.5133], ["C", 0.5, 0.1667, 0.5133], ["C", 0.6667, 0.5, 0.5133], ["C", 0.8333, 0.8333, 0.5133], ["C", 0.6667, 1.0, 0.5133], ["C", 0.8333, 0.3333, 0.5133], ["C", 0.0, 0.6667, 0.5133], ["C", 0.0, 0.1667, 0.5133], ["Si", 0.1667, 0.5, 0.4732], ["Si", 0.3333, 0.8333, 0.4732], ["Si", 0.1667, 1.0, 0.4732], ["Si", 0.3333, 0.3333, 0.4732], ["Si", 0.5, 0.6667, 0.4732], ["Si", 0.5, 0.1667, 0.4732], ["Si", 0.6667, 0.5, 0.4732], ["Si", 0.8333, 0.8333, 0.4732], ["Si", 0.6667, 1.0, 0.4732], ["Si", 0.8333, 0.3333, 0.4732], ["Si", 0.0, 0.6667, 0.4732], ["Si", 0.0, 0.1667, 0.4732], ["C", 0.1667, 0.6667, 0.4598], ["C", 0.3333, 0.0, 0.4598], ["C", 0.1667, 0.1667, 0.4598], ["C", 0.3333, 0.5, 0.4598], ["C", 0.5, 0.8333, 0.4598], ["C", 0.5, 0.3333, 0.4598], ["C", 0.6667, 0.6667, 0.4598], ["C", 0.8333, 0.0, 0.4598], ["C", 0.6667, 0.1667, 0.4598], ["C", 0.8333, 0.5, 0.4598], ["C", 0.0, 0.8333, 0.4598], ["C", 0.0, 0.3333, 0.4598], ["Si", 0.1667, 0.6667, 0.4199], ["Si", 0.3333, 0.0, 0.4199], ["Si", 0.1667, 0.1667, 0.4199], ["Si", 0.3333, 0.5, 0.4199], ["Si", 0.5, 0.8333, 0.4199], ["Si", 0.5, 0.3333, 0.4199], ["Si", 0.6667, 0.6667, 0.4199], ["Si", 0.8333, 0.0, 0.4199], ["Si", 0.6667, 0.1667, 0.4199], ["Si", 0.8333, 0.5, 0.4199], ["Si", 0.0, 0.8333, 0.4199], ["Si", 0.0, 0.3333, 0.4199], ["C", 1.0, 0.5, 0.4067], ["C", 0.1667, 0.8333, 0.4067], ["C", 0.0, 0.0, 0.4067], ["C", 0.1667, 0.3333, 0.4067], ["C", 0.3333, 0.6667, 0.4067], ["C", 0.3333, 0.1667, 0.4067], ["C", 0.5, 0.5, 0.4067], ["C", 0.6667, 0.8333, 0.4067], ["C", 0.5, 1.0, 0.4067], ["C", 0.6667, 0.3333, 0.4067], ["C", 0.8333, 0.6667, 0.4067], ["C", 0.8333, 0.1667, 0.4067], ["Si", 1.0, 0.5, 0.3667], ["Si", 0.1667, 0.8333, 0.3667], ["Si", 0.0, 0.0, 0.3667], ["Si", 0.1667, 0.3333, 0.3667], ["Si", 0.3333, 0.6667, 0.3667], ["Si", 0.3333, 0.1667, 0.3667], ["Si", 0.5, 0.5, 0.3667], ["Si", 0.6667, 0.8333, 0.3667], ["Si", 0.5, 1.0, 0.3667], ["Si", 0.6667, 0.3333, 0.3667], ["Si", 0.8333, 0.6667, 0.3667], ["Si", 0.8333, 0.1667, 0.3667], ["C", 0.1667, 0.6667, 0.3533], ["C", 0.3333, 0.0, 0.3533], ["C", 0.1667, 0.1667, 0.3533], ["C", 0.3333, 0.5, 0.3533], ["C", 0.5, 0.8333, 0.3533], ["C", 0.5, 0.3333, 0.3533], ["C", 0.6667, 0.6667, 0.3533], ["C", 0.8333, 0.0, 0.3533], ["C", 0.6667, 0.1667, 0.3533], ["C", 0.8333, 0.5, 0.3533], ["C", 0.0, 0.8333, 0.3533], ["C", 0.0, 0.3333, 0.3533], ["H", 0.1667, 0.6667, 0.3307], ["H", 0.3333, 0.0, 0.3307], ["H", 0.1667, 0.1667, 0.3307], ["H", 0.3333, 0.5, 0.3307], ["H", 0.5, 0.8333, 0.3307], ["H", 0.5, 0.3333, 0.3307], ["H", 0.6667, 0.6667, 0.3307], ["H", 0.8333, 0.0, 0.3307], ["H", 0.6667, 0.1667, 0.3307], ["H", 0.8333, 0.5, 0.3307], ["H", 0.0, 0.8333, 0.3307], ["H", 0.0, 0.3333, 0.3307], ["Si", 0.0036, 0.5018, 0.0012], ["Si", 0.1762, 0.8361, 0.9994], ["Si", 0.9998, 0.9943, 0.9975], ["Si", 0.1722, 0.3316, 0.0009], ["Si", 0.3301, 0.6614, 0.9998], ["Si", 0.3318, 0.1654, 0.0032], ["Si", 0.497, 0.5051, 0.0009], ["Si", 0.6629, 0.8422, 0.9973], ["Si", 0.4977, 0.0028, 0.0016], ["Si", 0.6592, 0.3328, 0.0017], ["Si", 0.8331, 0.6599, 0.9983], ["Si", 0.8373, 0.1731, 0.9994], ["C", 0.168, 0.6679, 0.0136], ["C", 0.3327, 0.0004, 0.0152], ["C", 0.1627, 0.1614, 0.0136], ["C", 0.3325, 0.4999, 0.0149], ["C", 0.4967, 0.833, 0.0128], ["C", 0.497, 0.3369, 0.0147], ["C", 0.6697, 0.6724, 0.0105], ["C", 0.8344, 0.0023, 0.0112], ["C", 0.6679, 0.1688, 0.0132], ["C", 0.8317, 0.4962, 0.0133], ["C", 0.0012, 0.8282, 0.0114], ["C", 0.005, 0.3356, 0.013], ["Si", 0.1672, 0.6673, 0.0533], ["Si", 0.3324, 0.9991, 0.0541], ["Si", 0.1652, 0.1651, 0.0533], ["Si", 0.333, 0.4999, 0.0538], ["Si", 0.4993, 0.8328, 0.0529], ["Si", 0.4992, 0.3342, 0.054], ["Si", 0.6677, 0.6685, 0.0522], ["Si", 0.8335, 0.0002, 0.0521], ["Si", 0.6672, 0.167, 0.0533], ["Si", 0.8331, 0.4994, 0.0533], ["Si", 0.0003, 0.8321, 0.0523], ["Si", 0.0012, 0.3337, 0.0532], ["C", 0.1667, 0.5, 0.0665], ["C", 0.3333, 0.8333, 0.0665], ["C", 0.1667, 1.0, 0.0665], ["C", 0.3333, 0.3333, 0.0665], ["C", 0.5, 0.6667, 0.0665], ["C", 0.5, 0.1667, 0.0665], ["C", 0.6667, 0.5, 0.0665], ["C", 0.8333, 0.8333, 0.0665], ["C", 0.6667, 1.0, 0.0665], ["C", 0.8333, 0.3333, 0.0665], ["C", 0.0, 0.6667, 0.0665], ["C", 0.0, 0.1667, 0.0665], ["Si", 0.1667, 0.5, 0.1065], ["Si", 0.3333, 0.8333, 0.1065], ["Si", 0.1667, 1.0, 0.1065], ["Si", 0.3333, 0.3333, 0.1065], ["Si", 0.5, 0.6667, 0.1065], ["Si", 0.5, 0.1667, 0.1065], ["Si", 0.6667, 0.5, 0.1065], ["Si", 0.8333, 0.8333, 0.1065], ["Si", 0.6667, 1.0, 0.1065], ["Si", 0.8333, 0.3333, 0.1065], ["Si", 0.0, 0.6667, 0.1065], ["Si", 0.0, 0.1667, 0.1065], ["C", 0.1667, 0.6667, 0.1199], ["C", 0.3333, 0.0, 0.1199], ["C", 0.1667, 0.1667, 0.1199], ["C", 0.3333, 0.5, 0.1199], ["C", 0.5, 0.8333, 0.1199], ["C", 0.5, 0.3333, 0.1199], ["C", 0.6667, 0.6667, 0.1199], ["C", 0.8333, 0.0, 0.1199], ["C", 0.6667, 0.1667, 0.1199], ["C", 0.8333, 0.5, 0.1199], ["C", 0.0, 0.8333, 0.1199], ["C", 0.0, 0.3333, 0.1199], ["Si", 0.1667, 0.6667, 0.1598], ["Si", 0.3333, 0.0, 0.1598], ["Si", 0.1667, 0.1667, 0.1598], ["Si", 0.3333, 0.5, 0.1598], ["Si", 0.5, 0.8333, 0.1598], ["Si", 0.5, 0.3333, 0.1598], ["Si", 0.6667, 0.6667, 0.1598], ["Si", 0.8333, 0.0, 0.1598], ["Si", 0.6667, 0.1667, 0.1598], ["Si", 0.8333, 0.5, 0.1598], ["Si", 0.0, 0.8333, 0.1598], ["Si", 0.0, 0.3333, 0.1598], ["C", 1.0, 0.5, 0.173], ["C", 0.1667, 0.8333, 0.173], ["C", 0.0, 0.0, 0.173], ["C", 0.1667, 0.3333, 0.173], ["C", 0.3333, 0.6667, 0.173], ["C", 0.3333, 0.1667, 0.173], ["C", 0.5, 0.5, 0.173], ["C", 0.6667, 0.8333, 0.173], ["C", 0.5, 1.0, 0.173], ["C", 0.6667, 0.3333, 0.173], ["C", 0.8333, 0.6667, 0.173], ["C", 0.8333, 0.1667, 0.173], ["Si", 1.0, 0.5, 0.2131], ["Si", 0.1667, 0.8333, 0.2131], ["Si", 0.0, 0.0, 0.2131], ["Si", 0.1667, 0.3333, 0.2131], ["Si", 0.3333, 0.6667, 0.2131], ["Si", 0.3333, 0.1667, 0.2131], ["Si", 0.5, 0.5, 0.2131], ["Si", 0.6667, 0.8333, 0.2131], ["Si", 0.5, 1.0, 0.2131], ["Si", 0.6667, 0.3333, 0.2131], ["Si", 0.8333, 0.6667, 0.2131], ["Si", 0.8333, 0.1667, 0.2131], ["C", 0.1667, 0.6667, 0.2264], ["C", 0.3333, 0.0, 0.2264], ["C", 0.1667, 0.1667, 0.2264], ["C", 0.3333, 0.5, 0.2264], ["C", 0.5, 0.8333, 0.2264], ["C", 0.5, 0.3333, 0.2264], ["C", 0.6667, 0.6667, 0.2264], ["C", 0.8333, 0.0, 0.2264], ["C", 0.6667, 0.1667, 0.2264], ["C", 0.8333, 0.5, 0.2264], ["C", 0.0, 0.8333, 0.2264], ["C", 0.0, 0.3333, 0.2264], ["H", 0.1667, 0.6667, 0.249], ["H", 0.3333, 0.0, 0.249], ["H", 0.1667, 0.1667, 0.249], ["H", 0.3333, 0.5, 0.249], ["H", 0.5, 0.8333, 0.249], ["H", 0.5, 0.3333, 0.249], ["H", 0.6667, 0.6667, 0.249], ["H", 0.8333, 0.0, 0.249], ["H", 0.6667, 0.1667, 0.249], ["H", 0.8333, 0.5, 0.249], ["H", 0.0, 0.8333, 0.249], ["H", 0.0, 0.3333, 0.249], ["O", 0.4814, 0.147, 0.9256], ["Si", 0.3673, 0.9748, 0.9413], ["O", 0.7475, 0.2756, 0.7422], ["Si", 0.4508, 0.2917, 0.7154], ["Si", 0.1432, 0.435, 0.8374], ["Sc", 0.0275, 0.8708, 0.9309], ["Sc", 0.4804, 0.4721, 0.6581], ["O", 0.6224, 0.1378, 0.658], ["O", 0.102, 0.1241, 0.6682], ["O", 0.0197, 0.5046, 0.6123], ["Si", 0.249, 0.7264, 0.8638], ["O", 0.3544, 0.0514, 0.8438], ["O", 0.3156, 0.6368, 0.966], ["O", 0.3024, 0.6137, 0.7779], ["O", 0.5065, 0.9498, 0.8147], ["Si", 0.8659, 0.5457, 0.7793], ["Sc", 0.8503, 0.2331, 0.7113], ["Si", 0.7216, 0.7648, 0.8929], ["O", 0.7792, 0.4536, 0.8625], ["O", 0.3449, 0.1644, 0.9686], ["O", 0.2589, 0.4552, 0.9196], ["O", 0.7011, 0.0708, 0.9226], ["O", 0.736, 0.3873, 0.7899], ["Si", 0.3614, 0.7132, 0.7502], ["O", 0.9948, 0.8515, 0.6554], ["O", 0.435, 0.8817, 0.7594], ["O", 0.6322, 0.5531, 0.8383], ["O", 0.8517, 0.2024, 0.9655], ["O", 0.2853, 0.3995, 0.6726], ["O", 0.2774, 0.2267, 0.7135], ["Si", 0.6757, 0.8038, 0.6468], ["O", 0.1852, 0.845, 0.6131], ["O", 0.8185, 0.951, 0.6587], ["Sc", 0.3423, 0.1683, 0.8932], ["Si", 0.3263, 0.9891, 0.6253], ["O", 0.4714, 0.5042, 0.7776], ["O", 0.2408, 0.9618, 0.918], ["O", 0.2598, 0.9051, 0.7968], ["O", 0.5314, 0.4601, 0.7046], ["O", 0.1423, 0.5444, 0.659], ["O", 0.171, 0.1859, 0.8998], ["Si", 0.3807, 0.5482, 0.7984], ["Si", 0.5974, 0.9021, 0.9327], ["O", 0.7782, 0.801, 0.8089], ["Si", 0.4853, 0.262, 0.9485], ["O", 0.6311, 0.3404, 0.9671], ["O", 0.979, 0.3685, 0.8266], ["O", 0.3426, 0.0055, 0.6591], ["Si", 0.1338, 0.3144, 0.8999], ["Si", 0.4889, 0.006, 0.8459], ["Sc", 0.7835, 0.323, 0.8362], ["O", 0.4959, 0.2984, 0.6577], ["O", 0.8155, 0.1652, 0.6153], ["O", 0.4845, 0.6955, 0.7333], ["O", 0.3113, 0.6512, 0.6136], ["O", 0.7139, 0.6716, 0.6541], ["O", 0.0046, 0.9762, 0.9638], ["O", 0.4905, 0.1717, 0.7036], ["O", 0.7693, 0.7719, 0.7234], ["Si", 0.8958, 0.5349, 0.9445], ["Si", 0.427, 0.964, 0.7871], ["O", 0.2278, 0.6795, 0.7291], ["O", 0.0093, 0.5167, 0.9661], ["Si", 0.9858, 0.9971, 0.6493], ["O", 0.0134, 0.742, 0.7243], ["O", 0.1625, 0.3665, 0.615], ["O", 0.6986, 0.805, 0.8606], ["Si", 0.6308, 0.2734, 0.7629], ["O", 0.9024, 0.5804, 0.6622], ["Si", 0.6491, 0.7096, 0.832], ["Si", 0.6429, 0.4773, 0.8678], ["Si", 0.4871, 0.1548, 0.6694], ["Si", 0.1662, 0.514, 0.6263], ["O", 0.2277, 0.6101, 0.8399], ["O", 0.7856, 0.602, 0.7565], ["O", 0.4239, 0.8637, 0.9285], ["O", 0.859, 0.667, 0.6124], ["O", 0.9817, 0.493, 0.7055], ["O", 0.4948, 0.3284, 0.8732], ["Si", 0.9828, 0.4941, 0.6708], ["Si", 0.9351, 0.826, 0.801], ["O", 0.9927, 0.5445, 0.7608], ["O", 0.8328, 0.6257, 0.9634], ["O", 0.4802, 0.5128, 0.9664], ["O", 0.9781, 0.2688, 0.9143], ["O", 0.6466, 0.8697, 0.9635], ["O", 0.4897, 0.0245, 0.9679], ["Si", 0.8342, 0.2283, 0.9324], ["O", 0.8735, 0.3259, 0.662], ["O", 0.6716, 0.5927, 0.8933], ["O", 0.7012, 0.3299, 0.6154], ["O", 0.5142, 0.1341, 0.7797], ["O", 0.4977, 0.6794, 0.8186], ["O", 0.199, 0.3289, 0.9667], ["O", 0.6078, 0.7893, 0.9117], ["O", 0.4155, 0.864, 0.8658], ["Si", 0.205, 0.9225, 0.8283], ["O", 0.4716, 0.9938, 0.6123], ["O", 0.2146, 0.8483, 0.9641], ["O", 0.4175, 0.3414, 0.9292], ["O", 0.1503, 0.7927, 0.8509], ["O", 0.4918, 0.5006, 0.6158], ["O", 0.0074, 0.6635, 0.9245], ["O", 0.2047, 0.6492, 0.8934], ["Sc", 0.5759, 0.5642, 0.7429], ["O", 0.0474, 0.2638, 0.7074], ["Si", 0.8931, 0.7647, 0.741], ["Si", 0.8727, 0.6923, 0.6456], ["Sc", 0.6389, 0.8409, 0.7054], ["O", 0.0659, 0.9415, 0.821], ["O", 0.7157, 0.0356, 0.7112], ["Si", 0.7506, 0.2397, 0.6363], ["O", 0.9999, 0.0178, 0.6153], ["O", 0.1408, 0.3667, 0.868], ["O", 0.3211, 0.1303, 0.6131], ["O", 0.6382, 0.1418, 0.8541], ["O", 0.659, 0.8257, 0.614], ["O", 0.9642, 0.874, 0.7675], ["O", 0.5431, 0.7558, 0.6677], ["Sc", 0.2066, 0.6606, 0.9336], ["Si", 0.1768, 0.2599, 0.6908], ["O", 0.9298, 0.668, 0.8034], ["Si", 0.3375, 0.4226, 0.9461], ["Si", 0.0572, 0.6174, 0.7302], ["O", 0.2512, 0.4138, 0.8156], ["O", 0.8835, 0.8576, 0.9045], ["O", 0.8147, 0.3739, 0.9294], ["O", 0.5289, 0.33, 0.7474]]}, "definitions": "The barrier for holes is the channel's valence edge less the insulator's, and that for electrons is the insulator's conduction edge less the channel's. By our own rule, the glass's valence edge passes over one filled level for every 20 anions, which in oxides usually puts it 0.2 to 0.7 eV under the highest, and with nitrogen can put it further. Its conduction edge passes over up to as many empty levels that are spread over fewer than ten atoms.", "run_times": ["r²SCAN and HSE06 on the channel's crystal (8 atoms): 8 s on 16 vCPUs (Intel Xeon).", "melt, quench and vibrations of the glass with PET-MAD, 6 runs (116 atoms): 1,742 to 3,213 s each on 4 vCPUs (AMD EPYC, Intel Xeon).", "r²SCAN relaxation of the glass in the DFT code, 6 runs (116 atoms): 104 to 599 s each on 16 vCPUs (AMD EPYC, Intel Xeon).", "levels of the glass in the DFT code, once with HSE06 and twice with dielectric-dependent PBE0, 6 runs (116 atoms): 260 to 508 s each on 16 vCPUs (AMD EPYC, Intel Xeon).", "melt and quench of the insulator on the channel with PET-MAD, 10 runs (296 atoms): 792 to 1,860 s each on 16 vCPUs (AMD EPYC, Intel Xeon).", "r²SCAN relaxation of the stack in the DFT code, 10 runs (392 atoms): 234 to 524 s each on 16 vCPUs (AMD EPYC, Intel Xeon)."]}